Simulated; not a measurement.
{"formula": "NaInGe2O6", "space_group": "C2/c", "property": "surface energy and band edges", "of": {"face": "(1 0 0)", "termination": "half a plane of NaIn, with O at 1.10 Å beneath it as cut"}, "method": {"name": "r²SCAN on a slab", "program": "dft"}, "notes": ["The cut leaves half of one plane on each side, and a face that ends in a whole plane can have very different values.", "The cut breaks 15.6 Na–O (2.43 to 2.85 Å) and 11.7 In–O (2.09 to 2.22 Å) bonds per nm², for the two new faces together.", "The slab is bare and stoichiometric. A learned potential (PET-OMat) chose its cut and starting positions, from which r²SCAN relaxed it, with its middle held.", "The remaining notes are on the crystal's structure and ground state.", "The gap in r²SCAN is typically 20 to 30% too narrow, by our tests."], "caution": "Some of these results are doubtful; see the notes after them.", "structure": {"cell": {"a": 10.258, "b": 9.156, "c": 5.605, "beta": 107.2}, "sites": [["Na", "4e", 0, 0.1956, 0.25], ["In", "4e", 0, 0.6006, 0.25], ["Ge", "8f", 0.2089, 0.091, 0.7539], ["O", "8f", 0.1124, 0.4169, 0.1435], ["O", "8f", 0.1403, 0.0206, 0.9856], ["O", "8f", 0.1426, 0.2613, 0.6645]], "relaxed_in": "r²SCAN", "starting_structure": "a measured one from the Crystallography Open Database", "slab": {"atoms": 60, "thickness_A": 14.7, "surface_cell": {"a": 5.61, "b": 9.16, "gamma": 90.0}}}, "values": {"surface_energy_J_per_m2": null, "ionisation_energy_eV": null, "electron_affinity_eV": null}, "ground_state": {"method": "r²SCAN", "program": "dft", "energy_above_hull_meV_per_atom": 0, "magnetic_order": "none"}, "notes_on_the_results": {"notes": ["More than 3.5 Å below the face, neighbouring atoms move 0.7 Å against each other as the slab relaxes, so it may no longer be a piece of this crystal. So its figures are unreliable, and none is given as a value."], "on_the_method": {"known_error": "None applies, since it gives no value."}}, "run_times": {"this_property": ["The learned potential PET-OMat, first guess at the structure, which DFT may not use (20 atoms): 17 s on 4 vCPUs (AMD EPYC).", "The learned potential PET-OMat, screening and relaxations of candidate slabs, 4 runs: from 3.2 min (at most 128 atoms, 1 face) to 9.8 min (at most 128 atoms, 14 faces) on 16 vCPUs, summing to 20 min.", "r²SCAN relaxation in a fixed cell, 5 runs (cell with vacuum): from 20 s (40 atoms, 9 k-points, 5 steps) to 61 s (100 atoms, 9 k-points, 6 steps) on 16 vCPUs (AMD EPYC), summing to 3.2 min.", "r²SCAN single point, 9 runs: from 16 s (60 atoms, 4 k-points, cell with vacuum) to 4.3 min (100 atoms, 60 k-points, cell with vacuum) on 16 vCPUs (AMD EPYC), summing to 8.5 min.", "r²SCAN single point, 4 runs: from 17 s (20 atoms, 48 k-points) to 29 s (40 atoms, 6 k-points, cell with vacuum) on 4 vCPUs (AMD EPYC), summing to 83 s.", "r²SCAN single point with band energies, 2 runs (cell with vacuum): 39 s (60 atoms, 12 k-points, bands at 29 k-points) and 92 s (100 atoms, 9 k-points, bands at 20 k-points) on 16 vCPUs (AMD EPYC).", "r²SCAN single point with band energies, 2 runs (20 atoms, bands at 1 k-point): 11 s (24 k-points) and 11 s (36 k-points) on 4 vCPUs (AMD EPYC).", "HSE06 single point, 3 runs: from 14 s (20 atoms, 24 k-points) to 73 s (60 atoms, 4 k-points, cell with vacuum) on 16 vCPUs (AMD EPYC), summing to 2.3 min.", "Together these used 9.8 vCPU-hours.", "These runs were for 4 cuts of its faces together."]}}